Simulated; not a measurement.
{"formula": "BaMoO4", "space_group": "C2/m", "property": "electric field gradients and quadrupole couplings", "method": {"name": "r²SCAN", "program": "dft", "known_error": "In our tests on 74 crystals, 83 quadrupole couplings of various elements lay typically 10% from the measured ones, and within 25% four times in five, though small ones can be far off."}, "notes": ["The gradients are for atoms at rest. Vzz is the tensor's principal value of largest size. A coupling is the size of eQVzz/h, for the isotope's tabulated quadrupole moment Q (Stone, IAEA, INDC(NDS)-0833, 2021). A site's number counts its element's sites in the structure's order.", "The remaining notes are on the crystal's structure and ground state.", "In a wide-gap oxide of Ti, V, Nb, Ta, Mo or W, the gap in r²SCAN is typically 0 to 15% below the measured edge of absorption, by our tests."], "caution": "Some of these results are doubtful; see the notes after them.", "structure": {"cell": {"a": 10.31, "b": 11.833, "c": 7.429, "beta": 83.18}, "sites": [["Ba", "4g", 0, 0.1971, 0], ["Ba", "4i", 0.3182, 0, 0.3434], ["Mo", "4h", 0, 0.207, 0.5], ["Mo", "4i", 0.2991, 0, 0.8743], ["O", "4i", 0.1309, 0, -0.1541], ["O", "4i", 0.4007, 0, 0.6667], ["O", "8j", 0.1023, 0.1259, 0.3418], ["O", "8j", 0.0912, 0.2875, 0.6417], ["O", "8j", 0.1686, 0.3797, -0.0029]], "relaxed_in": "r²SCAN", "starting_structure": "a guess, made by putting other elements into another crystal's structure, and relaxing or resizing it with learned potentials"}, "values": {"sites": {"Ba1": {"Vzz_1e21_V_per_m2": 7.48, "asymmetry": 0.92, "isotope": "137Ba", "quadrupole_coupling_size_MHz": 42.7, "highest_NQR_line_MHz": 24.2}, "Ba2": {"Vzz_1e21_V_per_m2": 16.3, "asymmetry": 0.2, "isotope": "137Ba", "quadrupole_coupling_size_MHz": 92.9, "highest_NQR_line_MHz": 46.8}, "Mo1": {"Vzz_1e21_V_per_m2": -7.44, "asymmetry": 0.44, "isotope": "95Mo", "quadrupole_coupling_size_MHz": 3.96, "highest_NQR_line_MHz": 1.15}, "Mo2": {"Vzz_1e21_V_per_m2": -4.09, "asymmetry": 0.29, "isotope": "95Mo", "quadrupole_coupling_size_MHz": 2.18, "highest_NQR_line_MHz": 0.643}, "O1": {"Vzz_1e21_V_per_m2": 1.09, "asymmetry": 0.36, "Vzz_axis": "at 16° to its shortest bond (to Mo)", "isotope": "17O", "quadrupole_coupling_size_MHz": 0.672, "highest_NQR_line_MHz": 0.197}, "O2": {"Vzz_1e21_V_per_m2": 1.19, "asymmetry": 0.2, "Vzz_axis": "towards a neighbouring Mo", "isotope": "17O", "quadrupole_coupling_size_MHz": 0.735, "highest_NQR_line_MHz": 0.219}, "O3": {"Vzz_1e21_V_per_m2": 1.93, "asymmetry": 0.39, "Vzz_axis": "at 26° to its shortest bond (to Mo)", "isotope": "17O", "quadrupole_coupling_size_MHz": 1.2, "highest_NQR_line_MHz": 0.349}, "O4": {"Vzz_1e21_V_per_m2": 1.52, "asymmetry": 0.42, "Vzz_axis": "at 21° to its shortest bond (to Mo)", "isotope": "17O", "quadrupole_coupling_size_MHz": 0.94, "highest_NQR_line_MHz": 0.273}, "O5": {"Vzz_1e21_V_per_m2": -1.15, "asymmetry": 0.85, "Vzz_axis": "at 88° to its shortest bond (to Mo)", "isotope": "17O", "quadrupole_coupling_size_MHz": 0.709, "highest_NQR_line_MHz": 0.192}}}, "ground_state": {"method": "r²SCAN", "program": "dft", "energy_above_hull_meV_per_atom": 65, "magnetic_order": "none"}, "notes_on_the_results": {"notes": ["By Löwdin's projections, O2's p orbital along the axis of Vzz holds 1.54 electrons, and the two across it 1.63 each on average; O3's p orbital along the axis of Vzz holds 1.55 electrons, and the two across it 1.63 each on average; O4's p orbital along the axis of Vzz holds 1.55 electrons, and the two across it 1.64 each on average. These counts move charge from anions to cations, so they compare only between sites with like neighbours, and to about 0.03 electron. In our tests an imbalance of under 0.2 electron followed the gradient poorly.", "Where the asymmetry is near 1, Vzz's sign and axis say little.", "The remaining notes are on the crystal's structure and ground state.", "The crystal's relaxation moved far from the starting structure.", "The crystal lies 65 meV per atom above another structure of this formula, a measured one (COD 2300459) in space group I4_1/a."]}, "run_times": {"this_property": ["r²SCAN single point with electric field gradients (24 atoms, 96 k-points): 12 s on 16 vCPUs (AMD EPYC).", "r²SCAN single point (24 atoms, 96 k-points): 17 s on 16 vCPUs (AMD EPYC).", "Together these used 7.7 vCPU-minutes."]}}